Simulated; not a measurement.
{"formula": "Sr4YMg5", "space_group": "P4/mmm", "property": "relaxed structure and formation energy", "method": {"name": "r²SCAN", "program": "dft", "known_error": "On alloys and other crystals with few anions or none in our tests, it missed measured formation enthalpies by 0.05 eV per atom and volumes by 1.5% on average. Its competing phases and elements may have used any of our builds. Put on one zero, their energies agreed within 0.13 meV per atom in nine of ten, but about one magnetic run in fifty ended in another state."}, "notes": ["A learned potential took the relaxation's first steps, and DFT finished it. No distortion of lower symmetry was looked for, except any that an order of spins or orbitals brings, so the crystal may be unstable against one.", "The hull is built from a list of measured and predicted phases of these elements, in the same method. Most of those were relaxed by a learned potential and then loosely by DFT, which in a few left the potential's cell as it was.", "In our tests the cohesive energies of 22 transition metals missed by 0.4 eV per atom on average, and a compound carries its elements' errors in proportion.", "The states at the Fermi level are averaged over about 0.1 eV.", "A label such as Sr1 counts that element's sites, in the structure's order.", "The formation energy is relative to fcc Sr (ferromagnetic in r²SCAN, unlike the real metal; the moments lower that metal by about 8 meV per Sr atom), hcp Y (ferromagnetic in r²SCAN, unlike the real metal; the moments lower that metal by about 40 meV per Y atom) and hcp Mg.", "Our list of phases has no other structure of this formula, so none was compared."], "caution": "Some of these results are doubtful; see the notes after them.", "values": {"formation_energy_eV_per_atom": -0.048, "energy_above_hull_meV_per_atom": 41, "cohesive_energy_eV_per_atom": 2.03, "band_gap_eV": 0.0, "states_at_fermi_level_per_eV_per_atom": 0.84, "unenhanced_sommerfeld_coefficient_mJ_per_K2_per_mol_of_atoms": 1.99, "density_g_per_cm3": 2.68, "volume_Å3_per_atom": 34.81, "magnetic_order": "ferromagnetic", "kind_of_order_is_decided_in_this_method": false, "net_moment_μB_per_formula_unit": 0.24, "dimensions_of_bonding": 3, "is_polar": false, "nearest_neighbours_Å": {"Y–Mg": 3.34, "Sr–Mg": 3.61}, "neighbours": {"Sr1": "8 Mg (4 at 3.63 and 4 at 3.65 Å), 1 Y at 3.94 Å and 4 Sr at 4.07 Å", "Sr2": "8 Mg at 3.61 Å and 4 Sr at 4.07 Å", "Y": "8 Mg at 3.34 Å and 2 Sr at 3.94 Å", "Mg1": "8 Sr at 3.61 Å", "Mg2": "4 Y at 3.34 Å, 1 Mg at 3.40 Å and 4 Sr at 3.65 Å", "Mg3": "8 Sr (4 at 3.61 and 4 at 3.63 Å)"}, "lowest_mixture_of_other_formulas": [{"formula": "SrMg2", "space_group": "P6_3/mmc", "share_of_atoms": 0.6, "formation_energy_eV_per_atom": -0.111, "structure_is_from": "the Materials Project"}, {"formula": "YMg", "space_group": "Pm-3m", "share_of_atoms": 0.2, "formation_energy_eV_per_atom": -0.112, "structure_is_from": "the Materials Project"}, {"formula": "Sr", "share_of_atoms": 0.2}], "energy_above_that_mixture_meV_per_atom": 41}, "structure": {"cell": {"a": 4.067, "c": 21.039}, "sites": [["Sr", "2g", 0, 0, 0.1874], ["Sr", "2g", 0, 0, 0.3961], ["Y", "1a", 0, 0, 0], ["Mg", "1d", 0.5, 0.5, 0.5], ["Mg", "2h", 0.5, 0.5, 0.0808], ["Mg", "2h", 0.5, 0.5, 0.2924]], "relaxed_in": "r²SCAN", "before_relaxation": {"source": "a calculated one from the Alexandria database", "space_group": "P4/mmm", "cell": {"a": 4.062, "c": 20.911}, "sites": [["Sr", "2g", 0, 0, 0.1873], ["Sr", "2g", 0, 0, 0.3957], ["Y", "1a", 0, 0, 0], ["Mg", "1d", 0.5, 0.5, 0.5], ["Mg", "2h", 0.5, 0.5, 0.0808], ["Mg", "2h", 0.5, 0.5, 0.2918]]}}, "notes_on_the_results": {"notes": ["The magnetic order is undecided, since a rougher run with opposed spins, which are slight within the atomic spheres, ended near or below parallel spins and wasn't followed up. DFT often gives a metal weak moments that the real one lacks, so this one's may not be real."]}, "run_times": {"relaxation_and_ground_state": ["The learned potential PET-MAD, first guess at the structure, which DFT may not use (10 atoms): 13 s on 4 vCPUs (AMD EPYC).", "r²SCAN single point, 7 runs (10 atoms): from 11 s (98 k-points, light settings) to 24 s (32 k-points, spin-polarised) on 4 vCPUs (AMD EPYC), summing to 2.2 min.", "r²SCAN single point, 4 runs (spin-polarised): from 8 s (20 atoms, 49 k-points, light settings) to 16 s (20 atoms, 72 k-points, light settings) on 16 vCPUs (AMD EPYC), summing to 54 s.", "r²SCAN relaxation (10 atoms, 128 k-points, spin-polarised, 4 steps): 18 s on 16 vCPUs (AMD EPYC).", "r²SCAN single point with band energies (10 atoms, 288 k-points, bands at 77 k-points, spin-polarised): 23 s on 16 vCPUs (AMD EPYC).", "Together these used 35 vCPU-minutes."]}}